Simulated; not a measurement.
{"formula": "Cs2K2IrO6", "space_group": "C2/m", "property": "band gap", "method": {"name": "HSE06, without phonons or spin–orbit coupling", "program": "The DFT code (and the DFT code for the ground state's spin–orbit coupling)", "known_error": "In our one test on a magnet of a 4d or 5d metal HSE06's gap was about 2 eV wider than the measured one, and in 44 magnetic insulators of 3d metals it missed by 0.7 eV on average."}, "notes": ["Whether the gap is direct is judged in the zone of the magnetic cell, which is twice as large as the crystal's primitive cell and folds its bands.", "HSE06 with spin–orbit coupling isn't set up here for magnets.", "Spin–orbit coupling, which is left out, may change this gap.", "An atomic sphere holds only a third to three quarters of a 4d or 5d ion's spin.", "The remaining notes are on the crystal's structure and ground state.", "The ground state's two gaps alone don't show whether spin–orbit coupling has inverted the bands.", "The magnetic orders were compared without spin–orbit coupling, which is strong on Ir, and can change which is lowest.", "r²SCAN can choose the wrong magnetic order, or give one to a crystal that really has none."], "caution": "Some of these results are doubtful; see the notes after them.", "values": {"band_gap_eV": 1.41, "gap_type": "indirect, but nearly direct", "least_direct_gap_eV": 1.43, "band_gap_with_spin_orbit_eV": null, "sizes_of_the_largest_moments_within_atomic_spheres_μB": {"O": 0.3, "Ir": 0.28}}, "structure": {"cell": {"a": 6.585, "b": 10.599, "c": 6.755, "beta": 107.66}, "sites": [["Cs", "4g", 0, 0.1791, 0], ["K", "4h", 0, 0.3441, 0.5], ["Ir", "2c", 0, 0, 0.5], ["O", "4i", 0.1735, 0, 0.3265], ["O", "8j", 0.1736, 0.126, 0.666]], "relaxed_in": "r²SCAN", "starting_structure": "a calculated one from the Alexandria database"}, "ground_state": {"method": "r²SCAN", "program": "The DFT code, and the DFT code for spin–orbit coupling, in r²SCAN's locally collinear form", "energy_above_hull_meV_per_atom": 82, "band_gap_eV": 0.15, "band_gap_with_spin_orbit_eV": 0.23, "magnetic_order": "antiferromagnetic", "kind_of_order_is_decided_in_this_method": false}, "notes_on_the_results": {"notes": ["HSE06 can hold up moments and open a false gap in a compound of a 4d or 5d metal that is really a metal, as many ruthenates and molybdates are.", "The remaining notes are on the crystal's structure and ground state.", "The magnetic order is undecided, since the lowest states are too close to rank with confidence.", "Spin–orbit coupling takes the ground state's largest spin moment from 0.32 to 0.22 μB.", "The two runs' gaps are 0.23 eV with the coupling and 0.17 eV without it. The gap with the coupling is given as it stands, so its difference from the ground state's own gap includes the change of PAW data. The spins' common axis was held where it started, and another may be lower in energy.", "With spin–orbit coupling, Ir's spin density can point many ways within each atom, and r²SCAN has no unique form for that. The run with it takes the locally collinear form, which follows the spin's direction at each point. The gap and Ir's spin can depend strongly on that choice, and on the code. The projected form, which is the DFT code's default and takes only the spin along one axis, tends to give narrower gaps, and the multicollinear form wider ones. None is known to be the most accurate."]}, "run_times": {"this_property": ["HSE06 single point with band energies, 2 runs (22 atoms, 24 k-points, spin-polarised): 97 s (bands at 9 k-points) and 2.0 min (bands at 7 k-points) on 16 vCPUs (Intel Xeon)."]}}